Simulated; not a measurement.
{"formula": "BaSrYBiO6", "space_group": "F-43m", "property": "relaxed structure and formation energy", "method": {"name": "r²SCAN", "program": "dft", "known_error": "On oxides and halides in our tests, it missed measured formation enthalpies by 0.07 eV per atom and volumes by 1% on average. Its competing phases and elements may have used any of our builds. Put on one zero, their energies agreed within 0.13 meV per atom in nine of ten, but about one magnetic run in fifty ended in another state."}, "notes": ["A learned potential took the relaxation's first steps, and DFT finished it. No distortion of lower symmetry was looked for, except any that an order of spins or orbitals brings, so the crystal may be unstable against one.", "The values with spin–orbit coupling rest on a further run, with no atom moved. All the others leave it out. In our tests on four compounds of Pb, formation energies lay 0.12 eV per atom below measured enthalpies on average without the coupling, and 0.03 below with it.", "The hull is built from a list of measured and predicted phases of these elements, in the same method. Most of those were relaxed by a learned potential and then loosely by DFT, which in a few left the potential's cell as it was.", "In our tests the cohesive energies of 22 transition metals missed by 0.4 eV per atom on average, and a compound carries its elements' errors in proportion.", "Without spin–orbit coupling, which lowers free atoms of Tl, Pb, Bi and Po, the cohesive energy is too high.", "The relaxed crystal is itself among the listed phases, one from the Materials Project.", "The gap in r²SCAN is typically 20 to 30% too narrow, by our tests."], "values": {"formation_energy_eV_per_atom": -2.62, "energy_above_hull_meV_per_atom": 52, "cohesive_energy_eV_per_atom": 5.35, "band_gap_eV": 2.97, "gap_is_direct": true, "least_direct_gap_eV": 2.97, "density_g_per_cm3": 6.58, "volume_Å3_per_atom": 15.62, "magnetic_order": "none", "formation_energy_with_spin_orbit_eV_per_atom": -2.573, "band_gap_with_spin_orbit_eV": 3.0, "least_direct_gap_with_spin_orbit_eV": 3.0, "dimensions_of_bonding": 3, "is_polar": false, "nearest_neighbours_Å": {"Bi–O": 2.08, "Y–O": 2.2, "Ba–O": 3.02, "Sr–O": 3.02}, "neighbours": {"Ba": "12 O at 3.02 Å [BaO₁₂ cuboctahedron]", "Sr": "12 O at 3.02 Å [SrO₁₂ cuboctahedron]", "Y": "6 O at 2.20 Å [YO₆ octahedron]", "Bi": "6 O at 2.08 Å [BiO₆ octahedron]", "O": "1 Bi at 2.08 Å, 1 Y at 2.20 Å, 2 Sr at 3.02 Å and 2 Ba at 3.02 Å"}, "shortest_distances_of_other_pairs_Å": {"Ba–Y": 3.7, "Ba–Bi": 3.7, "Sr–Y": 3.7, "Sr–Bi": 3.7}, "lowest_mixture_of_other_formulas": [{"formula": "Sr2YBiO6", "space_group": "P2_1/c", "share_of_atoms": 0.5, "formation_energy_eV_per_atom": -2.67, "structure_is_by_analogy": true}, {"formula": "Ba2YBiO6", "space_group": "C2/m", "share_of_atoms": 0.5, "formation_energy_eV_per_atom": -2.674, "structure_is_by_analogy": true}], "energy_above_that_mixture_meV_per_atom": 52}, "structure": {"cell": {"a": 8.548}, "sites": [["Ba", "4a", 0, 0, 0], ["Sr", "4b", 0.5, 0.5, 0.5], ["Y", "4c", 0.25, 0.25, 0.25], ["Bi", "4d", 0.75, 0.75, 0.75], ["O", "24g", 0.507, 0.25, 0.25]], "relaxed_in": "r²SCAN", "before_relaxation": {"source": "a calculated one from the Materials Project", "space_group": "F-43m", "cell": {"a": 8.657}, "sites": [["Ba", "4a", 0, 0, 0], ["Sr", "4b", 0.5, 0.5, 0.5], ["Y", "4c", 0.25, 0.25, 0.25], ["Bi", "4d", 0.75, 0.75, 0.75], ["O", "24g", 0.5058, 0.25, 0.25]]}}, "notes_on_the_results": {"notes": ["Through its 12 O, Ba shares faces with 6 Sr, 4 Y and 4 Bi, and corners with 12 Ba. Through its 12 O, Sr shares faces with 6 Ba, 4 Y and 4 Bi, and corners with 12 Sr. Through its 6 O, Y shares faces with 4 Ba and 4 Sr, and corners with 6 Bi. Through its 6 O, Bi shares faces with 4 Ba and 4 Sr, and corners with 6 Y.", "The formation energy is relative to bcc Ba, fcc Sr (ferromagnetic in r²SCAN, unlike the real metal; the moments lower that metal by about 8 meV per Sr atom), hcp Y (ferromagnetic in r²SCAN, unlike the real metal; the moments lower that metal by about 40 meV per Y atom), rhombohedral Bi and O₂ molecules.", "Another structure of this formula, one from the Materials Project in space group P222, lies 34 meV per atom below the crystal. That structure has a formation energy of −2.653 eV per atom and 15.4 Å³ per atom, and is listed with 40 atoms in its primitive cell. On its own mesh of k-points, that structure's gap is 2.7 eV in r²SCAN.", "No moments survive from a start with parallel spins.", "The band gap is direct, at Γ. The conduction bands are as low at X, to within 0.01 eV."]}, "run_times": {"relaxation_and_ground_state": ["The learned potential PET-MAD, first guess at the structure, which DFT may not use (10 atoms): 14 s on 4 vCPUs (AMD EPYC).", "r²SCAN single point, 3 runs (10 atoms): from 4 s (6×6×6 k-mesh) to 10 s (4×4×4 k-mesh) on 4 vCPUs, summing to 20 s.", "r²SCAN relaxation (10 atoms, 4×4×4 k-mesh, 4 steps): 8 s on 4 vCPUs (Intel Xeon 6975P-C).", "r²SCAN single point with band energies, 2 runs (10 atoms, 4×4×4 k-mesh): 11 s (bands at 12 k-points) and 14 s (bands at 32 k-points) on 4 vCPUs (Intel Xeon Platinum 8488C).", "r²SCAN+SOC single point with band energies (10 atoms, 4×4×4 k-mesh, bands at 8 k-points): 23 s on 4 vCPUs (Intel Xeon Platinum 8259CL).", "Together these used 6.0 vCPU-minutes."]}}